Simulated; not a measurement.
{"formula": "Mg4Rh2GaAl", "space_group": "P-6m2", "property": "relaxed structure and formation energy", "method": {"name": "r²SCAN", "program": "dft", "known_error": "On alloys and other crystals with few anions or none in our tests, it missed measured formation enthalpies by 0.05 eV per atom and volumes by 1.5% on average. Its competing phases and elements may have used any of our builds. Put on one zero, their energies agreed within 0.13 meV per atom in nine of ten, but about one magnetic run in fifty ended in another state."}, "notes": ["A learned potential took the relaxation's first steps, and DFT finished it. No distortion of lower symmetry was looked for, except any that an order of spins or orbitals brings, so the crystal may be unstable against one.", "The hull is built from a list of measured and predicted phases of these elements, in the same method. Most of those were relaxed by a learned potential and then loosely by DFT, which in a few left the potential's cell as it was.", "In our tests the cohesive energies of 22 transition metals missed by 0.4 eV per atom on average, and a compound carries its elements' errors in proportion.", "The states at the Fermi level are averaged over about 0.1 eV.", "A label such as Mg1 counts that element's sites, in the structure's order.", "Our list of phases has no other structure of this formula, so none was compared."], "structure": {"cell": {"a": 4.323, "c": 8.643}, "sites": [["Mg", "2g", 0, 0, 0.3318], ["Mg", "2h", "1/3", "2/3", 0.1676], ["Rh", "1a", 0, 0, 0], ["Rh", "1d", "1/3", "2/3", 0.5], ["Ga", "1e", "2/3", "1/3", 0], ["Al", "1f", "2/3", "1/3", 0.5]], "relaxed_in": "r²SCAN", "before_relaxation": {"source": "a calculated one from the Open Quantum Materials Database", "space_group": "P-6m2", "cell": {"a": 4.365, "c": 8.611}, "sites": [["Mg", "2g", 0, 0, 0.3307], ["Mg", "2h", "1/3", "2/3", 0.1694], ["Rh", "1a", 0, 0, 0], ["Rh", "1d", "1/3", "2/3", 0.5], ["Ga", "1e", "2/3", "1/3", 0], ["Al", "1f", "2/3", "1/3", 0.5]]}}, "values": {"formation_energy_eV_per_atom": -0.5, "energy_above_hull_meV_per_atom": 62, "cohesive_energy_eV_per_atom": 3.52, "band_gap_eV": 0.0, "states_at_fermi_level_per_eV_per_atom": 0.58, "unenhanced_sommerfeld_coefficient_mJ_per_K2_per_mol_of_atoms": 1.36, "density_g_per_cm3": 4.74, "volume_Å3_per_atom": 17.49, "magnetic_order": "none", "dimensions_of_bonding": 3, "is_polar": false, "nearest_neighbours_Å": {"Rh–Al": 2.5, "Rh–Ga": 2.5, "Mg–Mg": 2.87, "Mg–Rh": 2.87}, "neighbours": {"Mg1": "4 Rh (1 at 2.87 and 3 at 2.89 Å), 4 Mg (3 at 2.87 and 1 at 2.91 Å) and 3 Al at 2.89 Å", "Mg2": "4 Mg (3 at 2.87 and 1 at 2.90 Å), 4 Rh (1 at 2.87 and 3 at 2.89 Å) and 3 Ga at 2.89 Å", "Rh1": "3 Ga at 2.50 Å and 8 Mg (2 at 2.87 and 6 at 2.89 Å)", "Rh2": "3 Al at 2.50 Å and 8 Mg (2 at 2.87 and 6 at 2.89 Å)", "Ga": "3 Rh at 2.50 Å and 6 Mg at 2.89 Å", "Al": "3 Rh at 2.50 Å and 6 Mg at 2.89 Å"}, "lowest_mixture_of_other_formulas": [{"formula": "Mg3RhGa", "space_group": "Cmcm", "share_of_atoms": 0.625, "formation_energy_eV_per_atom": -0.434, "structure_is_by_analogy": true}, {"formula": "RhAl", "space_group": "Pm-3m", "share_of_atoms": 0.25, "formation_energy_eV_per_atom": -1.167, "structure_is_from": "the Materials Project"}, {"formula": "Mg", "share_of_atoms": 0.125}], "energy_above_that_mixture_meV_per_atom": 62}, "notes_on_the_results": {"notes": ["The formation energy is relative to hcp Mg, fcc Rh, α-Ga and fcc Al.", "No lower state came from starting with parallel or opposed spins."]}, "run_times": {"relaxation_and_ground_state": ["The learned potential PET-MAD, first guess at the structure, which DFT may not use (8 atoms): 10 s on 4 vCPUs (AMD EPYC).", "r²SCAN single point, 7 runs: from 7 s (8 atoms, 256 k-points, light settings) to 16 s (8 atoms, 864 k-points) on 4 vCPUs (AMD EPYC), summing to 75 s.", "r²SCAN single point, 2 runs (16 atoms, 128 k-points, spin-polarised, light settings): 10 to 12 s each on 16 vCPUs (AMD EPYC).", "r²SCAN relaxation (8 atoms, 405 k-points, 5 steps): 16 s on 4 vCPUs (AMD EPYC).", "r²SCAN single point with band energies (8 atoms, 405 k-points, bands at 147 k-points): 17 s on 4 vCPUs (AMD EPYC).", "Together these used 14 vCPU-minutes."]}}